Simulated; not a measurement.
{"material": "amorphous Zn₀.₉Hf₀.₁O₁.₁ on Ge", "family": "amorphous insulators on silicon, germanium and other cubic channels", "design": {"channel": "Ge", "host": "Zn", "guest": "Hf", "share": 0.1, "nitrogen": 0}, "what": "one periodic stack of amorphous Zn₀.₉Hf₀.₁O₁.₁ and Ge(001), with two interfaces", "formula": "Hf8Zn70Ge88O102", "method": "A stack is periodic, with two abrupt interfaces on Ge(001), and has no native oxide, interlayer, hydrogen or fixed charge. The insulator has just enough extra anions to take the electrons of the faces' cut bonds. The insulator was melted and quenched between the faces by the learned potential PET-MAD, with every mass set to 25 u, under restraints that keep the channel whole, its back bonds free of anions, the anions apart and the film unpolarised. Then r²SCAN relaxed it for up to about eight steps at one k-point, with the channel's inner planes held, and lined up the two sides by the potentials at their atoms. The insulator's edges are medians over 6 cells of the glass alone, which PET-MAD quenched and r²SCAN relaxed. They are from PBE0 with 1/ε∞ of exact exchange, in one snapshot of PET-MAD's zero-point and 300 K vibrations. The channel's edges are HSE06's at r²SCAN's lattice, with the valence edge raised as spin–orbit coupling raises r²SCAN's. The code is our DFT code, but for the channel's lattice and spin–orbit shift and the glass's ε∞, which are VASP's.", "check_against_measurements": {"summary": "This method failed its check, against internal photoemission from one group on 12 channels and photoemission from seven groups on silicon. Between channels, a change in the insulator's conduction edge over the channel's valence edge was 0.68 eV off (root mean square), where 0.5 was allowed and predicting no change gives 0.70. A change of insulator was 0.69 eV off for electrons, against 0.64, and 0.87 for holes, against 0.92. Without silica, both were about twice as far off as predicting no change. Against internal photoemission, the conduction edges of insulators other than silica lay 0.5 eV too low on silicon, on average, and 0.5 eV too high on germanium. Barriers for holes were 0.7 eV too high on average, and Al₂O₃'s and HfO₂'s on silicon 0.9 to 2.3 eV too high. Nine of the alloy channels weren't compared, SiGe among them. The channel's gap, which the barrier for electrons subtracts, is unchecked, as are the density, the permittivity and the bonds.", "properties": {}}, "caveats": ["The potential feels no long-range field, and it sets where the ions near the interface end up, and so the interface's dipole. Melting eight pairs again in r²SCAN moved their mean barriers by up to 0.7 eV, and the standard errors leave that out.", "A stack has a gap if r²SCAN gives it over 0.3 eV at its one k-point. The others are averaged in, and the mean is unsound if they are the majority.", "By our own rule, a cell is partly crystallised if its cations' strongest Bragg peak is over half a perfect crystal's. Glassy ones have 0.15 to 0.4 of it, and some lie between.", "The hybrid's gaps of these glasses can miss those of real films by about 2 eV either way. Silica's is 9.9 eV against a measured 8.9 (Afanas'ev and Stesmans, 2000)."], "this_stack": {"electron_barrier_ev": 0.73, "hole_barrier_ev": 2.032, "r2scan_gap_at_one_k_point_ev": 0.84}, "mean_of_all_stacks": {"electron_barrier_ev": 0.421, "hole_barrier_ev": 2.34, "percent_with_a_gap": 80.0}, "partly_crystallised": false, "strongest_bragg_peak_of_the_cations": 0.191, "mean_atom_of_the_channel_faces": {"bonds_to_insulator_anions": 2.0, "bonds_to_insulator_cations": 0.0, "bonds_along_the_face": 0.0, "share_with_under_four_bonds": 0.0}, "largest_force_left_ev_angstrom": 0.076, "quench_ps": 15.9, "structure_from_learned_potential": {"lattice_angstrom": [[11.361, 0.0, 0.0], [0.0, 11.361, 0.0], [0.0, 0.0, 33.799]], "sites_fractional": [["Ge", 0.9984, 0.0096, 0.4195], ["Ge", 0.2712, 0.273, 0.419], ["Ge", 0.9974, 0.4821, 0.4187], ["Ge", 0.2895, 0.7737, 0.4261], ["Ge", 0.4966, 0.9912, 0.4229], ["Ge", 0.7837, 0.281, 0.4205], ["Ge", 0.4901, 0.4852, 0.4263], ["Ge", 0.7797, 0.7793, 0.4163], ["Ge", 0.1301, 0.3751, 0.3758], ["Ge", 0.385, 0.1303, 0.3803], ["Ge", 0.1396, 0.8803, 0.3834], ["Ge", 0.384, 0.6262, 0.3819], ["Ge", 0.6277, 0.3792, 0.3816], ["Ge", 0.8806, 0.1371, 0.3767], ["Ge", 0.628, 0.8811, 0.3778], ["Ge", 0.8849, 0.6261, 0.3792], ["Ge", 0.0057, 0.253, 0.3345], ["Ge", 0.2559, 0.005, 0.3383], ["Ge", 0.0093, 0.7559, 0.3385], ["Ge", 0.2551, 0.5069, 0.3374], ["Ge", 0.5075, 0.2533, 0.3375], ["Ge", 0.7533, 0.0065, 0.3366], ["Ge", 0.5034, 0.7507, 0.3374], ["Ge", 0.7511, 0.5044, 0.3381], ["Ge", 0.125, 0.125, 0.2941], ["Ge", 0.375, 0.375, 0.2941], ["Ge", 0.125, 0.625, 0.2941], ["Ge", 0.375, 0.875, 0.2941], ["Ge", 0.625, 0.125, 0.2941], ["Ge", 0.875, 0.375, 0.2941], ["Ge", 0.625, 0.625, 0.2941], ["Ge", 0.875, 0.875, 0.2941], ["Ge", 0.0, 0.0, 0.2521], ["Ge", 0.25, 0.25, 0.2521], ["Ge", 0.0, 0.5, 0.2521], ["Ge", 0.25, 0.75, 0.2521], ["Ge", 0.5, 0.0, 0.2521], ["Ge", 0.75, 0.25, 0.2521], ["Ge", 0.5, 0.5, 0.2521], ["Ge", 0.75, 0.75, 0.2521], ["Ge", 0.125, 0.375, 0.2101], ["Ge", 0.375, 0.125, 0.2101], ["Ge", 0.125, 0.875, 0.2101], ["Ge", 0.375, 0.625, 0.2101], ["Ge", 0.625, 0.375, 0.2101], ["Ge", 0.875, 0.125, 0.2101], ["Ge", 0.625, 0.875, 0.2101], ["Ge", 0.875, 0.625, 0.2101], ["Ge", 0.0, 0.25, 0.1681], ["Ge", 0.25, 0.0, 0.1681], ["Ge", 0.0, 0.75, 0.1681], ["Ge", 0.25, 0.5, 0.1681], ["Ge", 0.5, 0.25, 0.1681], ["Ge", 0.75, 0.0, 0.1681], ["Ge", 0.5, 0.75, 0.1681], ["Ge", 0.75, 0.5, 0.1681], ["Ge", 0.125, 0.125, 0.126], ["Ge", 0.375, 0.375, 0.126], ["Ge", 0.125, 0.625, 0.126], ["Ge", 0.375, 0.875, 0.126], ["Ge", 0.625, 0.125, 0.126], ["Ge", 0.875, 0.375, 0.126], ["Ge", 0.625, 0.625, 0.126], ["Ge", 0.875, 0.875, 0.126], ["Ge", 0.9958, 0.0058, 0.081], ["Ge", 0.2465, 0.2504, 0.0815], ["Ge", 0.0038, 0.4989, 0.0849], ["Ge", 0.2484, 0.7579, 0.0824], ["Ge", 0.4978, 0.9985, 0.0836], ["Ge", 0.7502, 0.2481, 0.084], ["Ge", 0.4958, 0.5009, 0.0846], ["Ge", 0.753, 0.7518, 0.085], ["Ge", 0.1169, 0.3766, 0.0392], ["Ge", 0.3744, 0.1233, 0.0408], ["Ge", 0.1244, 0.8866, 0.038], ["Ge", 0.3798, 0.6318, 0.0426], ["Ge", 0.6192, 0.3709, 0.0448], ["Ge", 0.872, 0.1349, 0.0371], ["Ge", 0.6283, 0.8732, 0.0435], ["Ge", 0.8863, 0.6325, 0.0451], ["Ge", 0.957, 0.2962, 0.9935], ["Ge", 0.2612, 1.0, 0.9942], ["Ge", 0.0221, 0.7351, 0.9982], ["Ge", 0.2417, 0.5178, 0.003], ["Ge", 0.5176, 0.2305, 0.0003], ["Ge", 0.7258, 0.016, 0.0005], ["Ge", 0.5456, 0.7133, 0.0029], ["Ge", 0.753, 0.5021, 0.0118], ["O", 0.0629, 0.5599, 0.5415], ["O", 0.5286, 0.3684, 0.8151], ["O", 0.4667, 0.2684, 0.9526], ["Hf", 0.2225, 0.1824, 0.8252], ["O", 0.061, 0.3453, 0.601], ["Zn", 0.987, 0.0508, 0.7629], ["O", 0.9293, 0.928, 0.8024], ["Zn", 0.7356, 0.5415, 0.6838], ["O", 0.5981, 0.6078, 0.8266], ["O", 0.6139, 0.496, 0.9126], ["O", 0.9469, 0.8365, 0.5768], ["Zn", 0.9268, 0.759, 0.6272], ["O", 0.3487, 0.2002, 0.8712], ["Zn", 0.6513, 0.6429, 0.4975], ["O", 0.0014, 0.7196, 0.7305], ["O", 0.5578, 0.8829, 0.6748], ["O", 0.231, 0.7693, 0.558], ["Zn", 0.6205, 0.7624, 0.5709], ["O", 0.8346, 0.6996, 0.7916], ["O", 0.4855, 0.2916, 0.5125], ["Hf", 0.6664, 0.6512, 0.7717], ["Hf", 0.395, 0.8492, 0.9236], ["Zn", 0.4982, 0.0305, 0.7995], ["Zn", 0.6909, 0.9755, 0.6462], ["Zn", 0.6513, 0.9449, 0.905], ["Zn", 0.0987, 0.876, 0.5493], ["O", 0.7473, 0.2105, 0.4651], ["O", 0.1154, 0.2619, 0.8741], ["Zn", 0.5545, 0.0358, 0.5691], ["Zn", 0.9277, 0.6784, 0.5485], ["Zn", 0.1405, 0.943, 0.6425], ["Zn", 0.8118, 0.2329, 0.5715], ["O", 0.2291, 0.2096, 0.4641], ["Zn", 0.3032, 0.0552, 0.5769], ["Zn", 0.2095, 0.6328, 0.7855], ["Zn", 0.618, 0.6667, 0.9119], ["Zn", 0.752, 0.1561, 0.8667], ["Zn", 0.2455, 0.8958, 0.8363], ["Zn", 0.8741, 0.8842, 0.923], ["O", 0.2316, 0.2792, 0.7195], ["Zn", 0.4518, 0.4303, 0.9337], ["O", 0.3125, 0.4799, 0.9606], ["Zn", 0.3988, 0.1394, 0.9205], ["Zn", 0.3102, 0.6235, 0.8763], ["O", 0.8814, 0.1017, 0.6018], ["Zn", 0.4023, 0.6299, 0.7246], ["O", 0.5683, 0.0321, 0.4673], ["Zn", 0.3652, 0.8221, 0.588], ["Zn", 0.6526, 0.9064, 0.4957], ["O", 0.3499, 0.6273, 0.8178], ["O", 0.724, 0.7821, 0.8923], ["O", 0.2686, 0.5219, 0.7454], ["O", 0.3009, 0.9384, 0.6255], ["O", 0.3352, 0.8703, 0.9792], ["O", 0.3664, 0.1459, 0.7908], ["O", 0.3708, 0.3838, 0.4414], ["O", 0.7024, 0.6807, 0.715], ["O", 0.4898, 0.9895, 0.9131], ["O", 0.6133, 0.0337, 0.7548], ["Zn", 0.7651, 0.5356, 0.5934], ["O", 0.091, 0.1689, 0.7833], ["Zn", 0.4798, 0.2267, 0.8382], ["O", 0.5202, 0.7516, 0.9535], ["Zn", 0.428, 0.2273, 0.6451], ["O", 0.4604, 0.7261, 0.8837], ["O", 0.2687, 0.7294, 0.4758], ["O", 0.3875, 0.4654, 0.8821], ["O", 0.2462, 0.8147, 0.8911], ["Zn", 0.0826, 0.8373, 0.8985], ["Zn", 0.1386, 0.6827, 0.6882], ["O", 0.6861, 0.3812, 0.6896], ["O", 0.7993, 0.9801, 0.5144], ["Zn", 0.6017, 0.187, 0.4939], ["O", 0.9589, 0.2361, 0.5326], ["Hf", 0.9261, 0.5677, 0.7561], ["Zn", 0.9782, 0.0308, 0.8491], ["Zn", 0.8681, 0.1336, 0.4966], ["O", 0.2046, 0.31, 0.537], ["Zn", 0.637, 0.1585, 0.7136], ["O", 0.1553, 0.5563, 0.8846], ["O", 0.8416, 0.4097, 0.978], ["O", 0.0195, 0.7776, 0.5062], ["Zn", 0.6487, 0.3782, 0.7756], ["Zn", 0.9299, 0.854, 0.7], ["Zn", 0.5235, 0.2801, 0.5662], ["O", 0.4137, 0.949, 0.5479], ["O", 0.1449, 0.0496, 0.5541], ["O", 0.7479, 0.6444, 0.5489], ["Zn", 0.3849, 0.8887, 0.6715], ["O", 0.2957, 0.7535, 0.7008], ["O", 0.0204, 0.2561, 0.9487], ["Zn", 0.264, 0.4336, 0.6859], ["O", 0.0481, 0.6059, 0.8006], ["O", 0.1178, 0.6099, 0.9831], ["Zn", 0.3527, 0.1585, 0.7326], ["Zn", 0.5457, 0.4791, 0.8583], ["O", 0.3228, 0.5093, 0.5901], ["O", 0.8734, 0.1538, 0.821], ["O", 0.6603, 0.1711, 0.5514], ["O", 0.19, 0.8131, 0.7881], ["O", 0.9931, 0.3992, 0.764], ["Zn", 0.691, 0.2973, 0.6395], ["O", 0.7512, 0.9482, 0.955], ["O", 0.4109, 0.9097, 0.8249], ["O", 0.8986, 0.5061, 0.6979], ["Zn", 0.0439, 0.3892, 0.5414], ["Zn", 0.1089, 0.1275, 0.9175], ["Zn", 0.3877, 0.8266, 0.5072], ["Zn", 0.7711, 0.4353, 0.916], ["Zn", 0.97, 0.324, 0.8949], ["O", 0.7166, 0.1365, 0.6633], ["O", 0.5618, 0.5369, 0.4673], ["Zn", 0.8296, 0.9622, 0.5731], ["O", 0.8888, 0.8934, 0.4285], ["O", 0.8066, 0.8444, 0.658], ["O", 0.614, 0.1238, 0.8336], ["Hf", 0.4833, 0.7498, 0.8233], ["O", 0.0065, 0.9911, 0.9073], ["O", 0.6221, 0.1235, 0.9854], ["O", 0.9619, 0.7647, 0.8639], ["O", 0.4205, 0.5192, 0.6761], ["Zn", 0.1427, 0.225, 0.6744], ["O", 0.7474, 0.7625, 0.4674], ["Zn", 0.6612, 0.7498, 0.6634], ["Zn", 0.5423, 0.8947, 0.7323], ["O", 0.061, 0.8102, 0.6595], ["O", 0.89, 0.3831, 0.439], ["O", 0.4819, 0.2323, 0.6999], ["Zn", 0.8995, 0.8709, 0.4874], ["O", 0.5418, 0.3718, 0.6137], ["O", 0.9631, 0.2852, 0.6764], ["Zn", 0.0173, 0.7902, 0.7851], ["O", 0.3957, 0.8838, 0.4434], ["Zn", 0.5224, 0.4008, 0.7062], ["Zn", 0.232, 0.3975, 0.8711], ["Zn", 0.0533, 0.5715, 0.9308], ["Zn", 0.2384, 0.3545, 0.5917], ["O", 0.4945, 0.745, 0.7589], ["O", 0.5279, 0.5071, 0.7515], ["O", 0.7872, 0.9835, 0.8698], ["O", 0.1555, 0.0312, 0.847], ["O", 0.2498, 0.0743, 0.9473], ["Hf", 0.8043, 0.8254, 0.8378], ["O", 0.4808, 0.7059, 0.5998], ["O", 0.0878, 0.0988, 0.6432], ["O", 0.3713, 0.9855, 0.7223], ["Hf", 0.983, 0.4453, 0.6438], ["O", 0.0099, 0.0589, 0.4695], ["Zn", 0.9091, 0.1165, 0.6626], ["O", 0.2489, 0.3654, 0.8119], ["Zn", 0.1184, 0.6505, 0.4901], ["O", 0.4383, 0.1473, 0.5955], ["O", 0.8061, 0.2851, 0.8942], ["O", 0.7672, 0.4987, 0.77], ["O", 0.0895, 0.5246, 0.4561], ["O", 0.9297, 0.4986, 0.8994], ["Hf", 0.4735, 0.5387, 0.6206], ["O", 0.9847, 0.7607, 0.9478], ["O", 0.7428, 0.2487, 0.7534], ["Zn", 0.2794, 0.8673, 0.7455], ["Zn", 0.7326, 0.1097, 0.7889], ["Zn", 0.0056, 0.5984, 0.8557], ["O", 0.6521, 0.5946, 0.635], ["O", 0.2774, 0.3051, 0.6438], ["Zn", 0.9503, 0.2733, 0.7948], ["Zn", 0.8473, 0.3336, 0.7159], ["O", 0.6655, 0.9205, 0.5904], ["O", 0.9185, 0.5917, 0.6157], ["O", 0.9316, 0.019, 0.7124], ["Zn", 0.3915, 0.4625, 0.7911], ["O", 0.5557, 0.7803, 0.5159], ["O", 0.8097, 0.3743, 0.6064], ["Zn", 0.1639, 0.3742, 0.7609], ["Zn", 0.2075, 0.6077, 0.5677], ["O", 0.1278, 0.5229, 0.6662], ["Zn", 0.3298, 0.3156, 0.4996], ["Zn", 0.0427, 0.1598, 0.5891], ["O", 0.6484, 0.8209, 0.8084], ["Zn", 0.1218, 0.1595, 0.5074], ["O", 0.6577, 0.6064, 0.9876]]}, "structure_after_r2scan": {"lattice_angstrom": [[11.361, 0.0, 0.0], [0.0, 11.361, 0.0], [0.0, 0.0, 33.799]], "sites_fractional": [["Ge", 0.9892, 0.0043, 0.4182], ["Ge", 0.2627, 0.2688, 0.4171], ["Ge", 0.9927, 0.4823, 0.4169], ["Ge", 0.2785, 0.7704, 0.4243], ["Ge", 0.4896, 0.9877, 0.4204], ["Ge", 0.7785, 0.2817, 0.4201], ["Ge", 0.4808, 0.4793, 0.4245], ["Ge", 0.7718, 0.7754, 0.4143], ["Ge", 0.1241, 0.3739, 0.3748], ["Ge", 0.3797, 0.1291, 0.3791], ["Ge", 0.1331, 0.88, 0.3825], ["Ge", 0.3771, 0.6238, 0.3816], ["Ge", 0.6231, 0.378, 0.3809], ["Ge", 0.8754, 0.1367, 0.3767], ["Ge", 0.6229, 0.8791, 0.3764], ["Ge", 0.8792, 0.6245, 0.3781], ["Ge", 0.0025, 0.25, 0.3337], ["Ge", 0.2529, 0.0023, 0.3372], ["Ge", 0.0055, 0.7538, 0.3376], ["Ge", 0.2521, 0.5039, 0.3364], ["Ge", 0.5054, 0.2511, 0.3365], ["Ge", 0.7512, 0.0046, 0.3358], ["Ge", 0.4989, 0.7472, 0.3365], ["Ge", 0.7484, 0.5017, 0.337], ["Ge", 0.125, 0.125, 0.2941], ["Ge", 0.375, 0.375, 0.2941], ["Ge", 0.125, 0.625, 0.2941], ["Ge", 0.375, 0.875, 0.2941], ["Ge", 0.625, 0.125, 0.2941], ["Ge", 0.875, 0.375, 0.2941], ["Ge", 0.625, 0.625, 0.2941], ["Ge", 0.875, 0.875, 0.2941], ["Ge", 0.0, 0.0, 0.2521], ["Ge", 0.25, 0.25, 0.2521], ["Ge", 0.0, 0.5, 0.2521], ["Ge", 0.25, 0.75, 0.2521], ["Ge", 0.5, 0.0, 0.2521], ["Ge", 0.75, 0.25, 0.2521], ["Ge", 0.5, 0.5, 0.2521], ["Ge", 0.75, 0.75, 0.2521], ["Ge", 0.125, 0.375, 0.2101], ["Ge", 0.375, 0.125, 0.2101], ["Ge", 0.125, 0.875, 0.2101], ["Ge", 0.375, 0.625, 0.2101], ["Ge", 0.625, 0.375, 0.2101], ["Ge", 0.875, 0.125, 0.2101], ["Ge", 0.625, 0.875, 0.2101], ["Ge", 0.875, 0.625, 0.2101], ["Ge", 0.0, 0.25, 0.1681], ["Ge", 0.25, 0.0, 0.1681], ["Ge", 0.0, 0.75, 0.1681], ["Ge", 0.25, 0.5, 0.1681], ["Ge", 0.5, 0.25, 0.1681], ["Ge", 0.75, 0.0, 0.1681], ["Ge", 0.5, 0.75, 0.1681], ["Ge", 0.75, 0.5, 0.1681], ["Ge", 0.125, 0.125, 0.126], ["Ge", 0.375, 0.375, 0.126], ["Ge", 0.125, 0.625, 0.126], ["Ge", 0.375, 0.875, 0.126], ["Ge", 0.625, 0.125, 0.126], ["Ge", 0.875, 0.375, 0.126], ["Ge", 0.625, 0.625, 0.126], ["Ge", 0.875, 0.875, 0.126], ["Ge", 0.9942, 0.0051, 0.0815], ["Ge", 0.246, 0.2482, 0.0816], ["Ge", 0.0048, 0.4975, 0.0851], ["Ge", 0.2485, 0.7572, 0.0825], ["Ge", 0.4981, 0.9964, 0.0836], ["Ge", 0.7474, 0.2477, 0.0838], ["Ge", 0.4945, 0.5002, 0.0846], ["Ge", 0.7517, 0.7522, 0.0853], ["Ge", 0.116, 0.3735, 0.0388], ["Ge", 0.37, 0.1162, 0.0403], ["Ge", 0.1177, 0.8805, 0.0381], ["Ge", 0.3764, 0.6292, 0.042], ["Ge", 0.6125, 0.3665, 0.0436], ["Ge", 0.8669, 0.1307, 0.0371], ["Ge", 0.6259, 0.8698, 0.0424], ["Ge", 0.8807, 0.6271, 0.046], ["Ge", 0.9519, 0.2923, 0.9947], ["Ge", 0.2532, 0.9898, 0.9944], ["Ge", 0.0155, 0.7246, 0.9991], ["Ge", 0.2376, 0.5159, 0.0025], ["Ge", 0.512, 0.2215, 0.9992], ["Ge", 0.7222, 0.012, 0.9991], ["Ge", 0.5428, 0.7085, 0.0022], ["Ge", 0.7485, 0.4977, 0.0121], ["O", 0.0394, 0.544, 0.5389], ["O", 0.5042, 0.3565, 0.8132], ["O", 0.452, 0.2565, 0.9523], ["Hf", 0.1986, 0.1661, 0.8254], ["O", 0.0394, 0.3308, 0.6003], ["Zn", 0.9656, 0.0365, 0.7621], ["O", 0.9067, 0.9143, 0.8016], ["Zn", 0.7127, 0.5256, 0.6828], ["O", 0.5761, 0.5939, 0.8254], ["O", 0.5955, 0.4837, 0.9111], ["O", 0.9205, 0.8218, 0.5754], ["Zn", 0.903, 0.7439, 0.6259], ["O", 0.3256, 0.1826, 0.8709], ["Zn", 0.6388, 0.6364, 0.4952], ["O", 0.9796, 0.7044, 0.7297], ["O", 0.5346, 0.8676, 0.674], ["O", 0.1951, 0.7495, 0.5616], ["Zn", 0.5992, 0.7489, 0.569], ["O", 0.8124, 0.6869, 0.7908], ["O", 0.4688, 0.2836, 0.5113], ["Hf", 0.6431, 0.6389, 0.7706], ["Hf", 0.3817, 0.8366, 0.9226], ["Zn", 0.4782, 0.0174, 0.8006], ["Zn", 0.6672, 0.9607, 0.645], ["Zn", 0.6387, 0.9375, 0.9061], ["Zn", 0.0742, 0.8644, 0.5499], ["O", 0.7365, 0.21, 0.4642], ["O", 0.0936, 0.2458, 0.874], ["Zn", 0.5316, 0.0212, 0.5677], ["Zn", 0.907, 0.6652, 0.5462], ["Zn", 0.119, 0.9253, 0.6411], ["Zn", 0.7908, 0.2193, 0.5709], ["O", 0.2154, 0.2047, 0.4616], ["Zn", 0.2809, 0.0388, 0.5771], ["Zn", 0.1865, 0.6185, 0.7858], ["Zn", 0.603, 0.6541, 0.9117], ["Zn", 0.7297, 0.1473, 0.8666], ["Zn", 0.2249, 0.8818, 0.8348], ["Zn", 0.8558, 0.8508, 0.9226], ["O", 0.209, 0.2653, 0.7186], ["Zn", 0.4362, 0.4163, 0.9322], ["O", 0.3082, 0.4885, 0.959], ["Zn", 0.3804, 0.1274, 0.9204], ["Zn", 0.2914, 0.6083, 0.8778], ["O", 0.8592, 0.0876, 0.6013], ["Zn", 0.3796, 0.6145, 0.7237], ["O", 0.5585, 0.0275, 0.4654], ["Zn", 0.3394, 0.802, 0.5847], ["Zn", 0.6424, 0.9002, 0.4934], ["O", 0.3269, 0.6134, 0.8181], ["O", 0.7116, 0.7701, 0.8933], ["O", 0.2463, 0.5072, 0.7457], ["O", 0.2794, 0.9195, 0.6236], ["O", 0.3218, 0.8593, 0.9778], ["O", 0.343, 0.1294, 0.7908], ["O", 0.3626, 0.3778, 0.4391], ["O", 0.6831, 0.6657, 0.7141], ["O", 0.4745, 0.9784, 0.9131], ["O", 0.5906, 0.0199, 0.7549], ["Zn", 0.7425, 0.5226, 0.5924], ["O", 0.0689, 0.1557, 0.7823], ["Zn", 0.4537, 0.217, 0.8374], ["O", 0.5118, 0.7457, 0.953], ["Zn", 0.4066, 0.2117, 0.6446], ["O", 0.4442, 0.7093, 0.884], ["O", 0.2568, 0.7316, 0.4745], ["O", 0.3662, 0.4474, 0.881], ["O", 0.2303, 0.8019, 0.8907], ["Zn", 0.0687, 0.8352, 0.8962], ["Zn", 0.1157, 0.6676, 0.6873], ["O", 0.663, 0.3655, 0.6888], ["O", 0.7867, 0.9726, 0.5129], ["Zn", 0.5896, 0.1828, 0.4928], ["O", 0.9376, 0.224, 0.5327], ["Hf", 0.9031, 0.5538, 0.7555], ["Zn", 0.9507, 0.019, 0.8497], ["Zn", 0.8539, 0.1247, 0.4949], ["O", 0.1845, 0.2943, 0.5354], ["Zn", 0.6144, 0.1438, 0.7133], ["O", 0.1352, 0.5432, 0.8851], ["O", 0.8394, 0.4054, 0.9793], ["O", 0.0021, 0.7659, 0.5055], ["Zn", 0.6275, 0.364, 0.775], ["Zn", 0.9061, 0.8378, 0.6991], ["Zn", 0.502, 0.2648, 0.5653], ["O", 0.39, 0.934, 0.5464], ["O", 0.1235, 0.0362, 0.5532], ["O", 0.7283, 0.631, 0.5472], ["Zn", 0.3624, 0.8746, 0.67], ["O", 0.2735, 0.7378, 0.6996], ["O", 0.0084, 0.2484, 0.9494], ["Zn", 0.2413, 0.4154, 0.6843], ["O", 0.0246, 0.5932, 0.8004], ["O", 0.1092, 0.6013, 0.9835], ["Zn", 0.3302, 0.1448, 0.7328], ["Zn", 0.523, 0.4664, 0.857], ["O", 0.299, 0.4909, 0.5894], ["O", 0.8512, 0.1435, 0.8211], ["O", 0.6393, 0.1575, 0.5502], ["O", 0.1678, 0.7988, 0.7869], ["O", 0.9705, 0.386, 0.763], ["Zn", 0.6683, 0.2823, 0.6388], ["O", 0.7451, 0.9413, 0.9538], ["O", 0.3912, 0.8962, 0.8264], ["O", 0.8762, 0.4903, 0.6971], ["Zn", 0.0218, 0.3748, 0.5411], ["Zn", 0.0861, 0.1141, 0.9193], ["Zn", 0.3819, 0.8262, 0.5021], ["Zn", 0.7527, 0.4257, 0.9142], ["Zn", 0.9517, 0.3125, 0.896], ["O", 0.6914, 0.121, 0.6623], ["O", 0.5519, 0.5261, 0.4662], ["Zn", 0.8066, 0.9497, 0.5721], ["O", 0.8809, 0.8881, 0.427], ["O", 0.7831, 0.8304, 0.6568], ["O", 0.5908, 0.1171, 0.8333], ["Hf", 0.4604, 0.7355, 0.8232], ["O", 0.9837, 0.9784, 0.9081], ["O", 0.619, 0.1191, 0.9833], ["O", 0.9428, 0.7553, 0.8646], ["O", 0.3962, 0.5036, 0.6746], ["Zn", 0.1192, 0.2077, 0.6741], ["O", 0.7369, 0.756, 0.465], ["Zn", 0.6384, 0.7351, 0.6631], ["Zn", 0.5171, 0.8835, 0.7317], ["O", 0.037, 0.7942, 0.6585], ["O", 0.8861, 0.3833, 0.4382], ["O", 0.4591, 0.218, 0.6995], ["Zn", 0.8878, 0.8639, 0.486], ["O", 0.5187, 0.3568, 0.6127], ["O", 0.9401, 0.269, 0.6753], ["Zn", 0.9948, 0.7759, 0.7846], ["O", 0.3881, 0.8794, 0.44], ["Zn", 0.4996, 0.3868, 0.7054], ["Zn", 0.2081, 0.3841, 0.8705], ["Zn", 0.0333, 0.5686, 0.9308], ["Zn", 0.2164, 0.3354, 0.5907], ["O", 0.4715, 0.7329, 0.7586], ["O", 0.5049, 0.496, 0.7498], ["O", 0.7639, 0.9729, 0.8666], ["O", 0.129, 0.0135, 0.8456], ["O", 0.2316, 0.067, 0.9487], ["Hf", 0.7836, 0.8135, 0.8366], ["O", 0.4583, 0.6873, 0.5955], ["O", 0.0666, 0.0815, 0.6423], ["O", 0.3461, 0.9713, 0.7208], ["Hf", 0.9598, 0.4304, 0.6431], ["O", 0.9989, 0.0519, 0.4683], ["Zn", 0.8862, 0.0998, 0.6619], ["O", 0.2251, 0.3484, 0.8117], ["Zn", 0.1093, 0.6448, 0.4909], ["O", 0.4169, 0.1318, 0.5946], ["O", 0.7876, 0.2719, 0.8959], ["O", 0.7438, 0.4858, 0.7693], ["O", 0.0933, 0.5323, 0.4508], ["O", 0.9105, 0.4883, 0.8994], ["Hf", 0.4506, 0.5229, 0.6192], ["O", 0.9722, 0.7424, 0.9487], ["O", 0.7209, 0.2341, 0.7526], ["Zn", 0.256, 0.8511, 0.7439], ["Zn", 0.7098, 0.0981, 0.7892], ["Zn", 0.9854, 0.5871, 0.8558], ["O", 0.6279, 0.5806, 0.6342], ["O", 0.2543, 0.2846, 0.6426], ["Zn", 0.9307, 0.2604, 0.7946], ["Zn", 0.8253, 0.3185, 0.7154], ["O", 0.6428, 0.9071, 0.5889], ["O", 0.8968, 0.5763, 0.6147], ["O", 0.9096, 0.0031, 0.7116], ["Zn", 0.3677, 0.4499, 0.7903], ["O", 0.5448, 0.7752, 0.513], ["O", 0.7863, 0.3602, 0.6056], ["Zn", 0.1416, 0.3595, 0.7604], ["Zn", 0.1773, 0.5879, 0.5702], ["O", 0.1061, 0.5073, 0.6649], ["Zn", 0.3128, 0.3045, 0.4987], ["Zn", 0.0206, 0.1449, 0.5887], ["O", 0.6258, 0.8067, 0.8088], ["Zn", 0.1083, 0.1485, 0.5064], ["O", 0.6556, 0.6028, 0.9865]]}, "definitions": "The barrier for holes is the channel's valence edge less the insulator's, and that for electrons is the insulator's conduction edge less the channel's. By our own rule, the glass's valence edge passes over one filled level for every 20 anions, which in oxides usually puts it 0.2 to 0.7 eV under the highest, and with nitrogen can put it further. Its conduction edge passes over up to as many empty levels that are spread over fewer than ten atoms.", "run_times": ["r²SCAN and HSE06 on the channel's crystal in our DFT code (8 atoms): 44 s on 16 vCPUs (Intel Xeon).", "melt, quench and vibrations of the glass with PET-MAD, 6 runs (134 atoms): 1,139 to 3,505 s each on 4 vCPUs (AMD EPYC, Intel Xeon).", "r²SCAN relaxation of the glass in our DFT code, 6 runs (134 atoms): 157 to 312 s each on 16 vCPUs (AMD EPYC, Intel Xeon).", "levels of the glass in our DFT code, once with HSE06 and twice with dielectric-dependent PBE0, 6 runs (134 atoms): 590 to 1,061 s each on 16 vCPUs (AMD EPYC, Intel Xeon).", "melt and quench of the insulator on the channel with PET-MAD, 10 runs (268 atoms): 628 to 1,783 s each on 16 vCPUs (AMD EPYC, Intel Xeon).", "r²SCAN relaxation of the stack in our DFT code, 10 runs (268 atoms): 298 to 1,654 s each on 16 vCPUs (AMD EPYC, Intel Xeon)."]}